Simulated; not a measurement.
{"formula": "Sr2Mg4Au3In", "space_group": "P-4m2", "property": "optical response and colour of a metal", "method": {"name": "r²SCAN", "program": "dft", "known_error": "In our tests on 21 metals, its reflectance near 633 nm missed the measured one by 4 percentage points in the median, but by 19 to 28 in copper, TiN and AuAl₂, and in an earlier test by 38 in VN."}, "notes": ["The spectrum is that of independent particles, without local fields or spin–orbit coupling. The free electrons' damping isn't calculated, but taken as 0.1 eV. The transitions between bands are smeared by 0.1 eV, and their lifetimes, which would smooth peaks and dips, are left out.", "A reflectance is a flat surface's at normal incidence, and the colour is that of its mirror reflection in daylight. They and ε are means over polarisations. The film is free-standing and has that mean ε, and the sunlight is AM1.5G. The sphere is far smaller than the wavelength, and a value for a range is a mean over photon energy. The dip is the lowest clear local minimum from 390 to 750 nm, and its place is only rough.", "r²SCAN puts the filled d bands of Au too high, so any transitions from them begin too low, in a true metal by some tenths of an eV.", "The lowest plasmon is taken as the first energy at which ε₁ rises through zero with an ε₂ under 2, or under 5 if that zero is sharp. The strongest peak of energy loss can lie far higher. Over 8 eV ε₁ often grazes zero, so the plasmon can be many eV wide, and another zero could have counted. Its energy hasn't been tested against measurement."], "structure": {"cell": {"a": 4.601, "c": 11.617}, "sites": [["Sr", "2g", 0, 0.5, 0.2518], ["Mg", "1a", 0, 0, 0], ["Mg", "1b", 0.5, 0.5, 0], ["Mg", "2g", 0, 0.5, 0.6374], ["Au", "1c", 0.5, 0.5, 0.5], ["Au", "2g", 0, 0.5, 0.8682], ["In", "1d", 0, 0, 0.5]], "relaxed_in": "r²SCAN", "starting_structure": "a calculated one from the Alexandria database"}, "values": {"unscreened_plasma_energy_of_free_electrons_eV": 4.91, "least_unscreened_plasma_energy_over_polarisations_eV": 3.19, "polarisation_of_plasmon_and_onset": "across c", "lowest_plasmon_eV": 8.99, "interband_onset_eV": null, "reflectance_percent": {"450 nm": 67, "550 nm": 78, "633 nm": 79, "650 nm": 78}, "permittivity_at_633_nm": {"ε1": -18, "ε2": 12}, "dip_in_reflectance": {"wavelength_nm": 720, "reflectance_percent": 74}, "interband_ε2": {"0.5 eV": 62, "0.75 eV": 47, "1 eV": 39, "1.25 eV": 25, "1.5 eV": 22, "2 eV": 10, "3 eV": 3.9, "5 eV": 4.4}, "plasmonic_quality_−ε1/ε2_at_633_nm": 1.5, "colour_CIELAB": {"L*": 91, "a*": -3, "b*": 8, "C*": 8}, "sunlight_absorbed_by_an_opaque_piece_percent": 25, "daylight_through_a_10_nm_film_percent": 38, "width_of_hyperbolic_range_eV": 0.0, "absorption_of_a_small_sphere_in_water_um2_per_um3": {"400 to 700 nm": 30, "700 to 1350 nm": 3.7}, "mean_interband_ε2_from_800_to_2500_nm": 36}, "ground_state": {"method": "r²SCAN", "program": "dft", "energy_above_hull_meV_per_atom": 82, "magnetic_order": "none"}, "notes_on_the_results": {"notes": ["The free electrons' plasma energy is 4.91 eV (5.6 across c and 3.2 along c). The plasmon is given for light polarised across c, where the crystal conducts best. That polarisation's ε₁ first rises through zero at 4.56 eV, but with an ε₂ of 3.1 that is too damped to count as a plasmon. With such a loss a zero counts only if its width is under a fifth of its energy, and this one's width is 1.51 eV. The lowest zero that is sharp, or has little loss, is the plasmon at 8.99 eV.", "Up to 8 eV, the mean ε₂ of the transitions between bands has a local peak of 4.5 at 4.9 eV. For light polarised across c, the ε₂ of the transitions between bands is already over 1 at 0.3 eV, the lowest energy that is looked at, so no onset is given. A clear window, in which it stays under 1 just above the plasmon, is looked for only where the plasmon lies under 5 eV.", "Between 0.5 and 5 eV, a small sphere of it in water absorbs with its most prominent peak at 3.47 eV, where its cross-section for each volume is 104 μm² per μm³ and ε is −3.3 + 2.8i for the polarisation that absorbs most. The sphere's plasmon needs ε₁ near −3.5 and a small ε₂.", "From 4.56 eV to 4.85 eV, ε₁ is negative for one polarisation and positive for another, and that is the widest of several such stretches. But to count as hyperbolic it has to be larger in size than ε₂ in both, and no such range is 0.05 eV wide. Within that stretch it comes nearest at 4.68 eV, where ε is 0.37 + 3.6i across c and −1.1 + 5.5i along c."]}, "run_times": {"this_property": ["r²SCAN single point with independent-particle optics (10 atoms, 256 k-points, 128-point k-mesh for the optics, 149 bands, k·p interpolation between the k-points): 97 s on 4 vCPUs (AMD EPYC)."]}}